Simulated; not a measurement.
{"series": "Core levels after adsorption of the chlorosilanes on bare AlN(10-10)", "what_changes": "the number of Cl", "about": "These values are gathered from the members' own records, and the series may have further members that aren't given here. A pair of members is compared in the methods that have both. The methods disagree on it if two put it in opposite orders, each by more than any stated margin, and it's otherwise too close to tell if one is within that margin. Signs are counted likewise. A percentage is null where the mean size is within the margin. Agreement between methods doesn't show that they're right.", "quantities": [{"quantity": "Si 2p3/2 binding energy from the clean face's vacuum level, in eV", "methods_and_checks": ["Plane-wave PAW DFT in VASP 6.6.1, as the difference of total energies with and without a core hole, corrected on a surface for the hole's periodic images. Each functional takes the same structure, which r²SCAN+rVV10 in our DFT code relaxed, mostly from a learned potential's proposal. Each element's binding energies are tied to one measured line, so the functionals' agreement on their size shows little, and it's their changes between members that test them. The runs have a frozen core, and on our test molecules r²SCAN's 2p shifts of Al, Si, P and S were on average 6 to 7% larger than all-electron PySCF's, by up to 0.6 eV, and some metals' were off by as large a share or more. A small shift whose initial- and final-state parts nearly cancel can be off by a larger one. A member with unlike atoms of an element gives the sort that its note names. Unless the quantity names an element, that atom can be of another element from one member to the next, as the one that binds comes first. Outside metals each face has its own zero, its vacuum level, so a change of binding energy between faces includes that of their potentials, and spectra wouldn't show it as it stands. Members can differ in their site and coverage, and their own records have the known errors."], "members": [{"member": "SiH2Cl2", "note": "2p3/2 of Si in SiH2Cl2, bonded to 2 H and 2 Cl; its own record has a doubt; its sort is unchecked against measurements. Its energy was slow to settle, probably as electrons drifted into a level that the hole pulls down, so every functional's value may include some or all of that transfer.", "HSE06": 108.57, "PBEsol": 108.19}, {"member": "SiHCl3", "note": "2p3/2 of Si in SiHCl3, bonded to H and 3 Cl, and to N of the surface; its own record has a doubt; its sort is unchecked against measurements", "r²SCAN": 107.97, "HSE06": 108.06, "PBEsol": 107.78}]}, {"quantity": "shift of the named atom's line from the free molecule's, in eV", "methods_and_checks": ["Plane-wave PAW DFT in VASP 6.6.1, as the difference of total energies with and without a core hole, corrected on a surface for the hole's periodic images. Each functional takes the same structure, which r²SCAN+rVV10 in our DFT code relaxed, mostly from a learned potential's proposal. Each element's binding energies are tied to one measured line, so the functionals' agreement on their size shows little, and it's their changes between members that test them. The runs have a frozen core, and on our test molecules r²SCAN's 2p shifts of Al, Si, P and S were on average 6 to 7% larger than all-electron PySCF's, by up to 0.6 eV, and some metals' were off by as large a share or more. A small shift whose initial- and final-state parts nearly cancel can be off by a larger one. A member with unlike atoms of an element gives the sort that its note names. Unless the quantity names an element, that atom can be of another element from one member to the next, as the one that binds comes first. Outside metals each face has its own zero, its vacuum level, so a change of binding energy between faces includes that of their potentials, and spectra wouldn't show it as it stands. Members can differ in their site and coverage, and their own records have the known errors."], "members": [{"member": "SiH2Cl2", "note": "2p3/2 of Si in SiH2Cl2, bonded to 2 H and 2 Cl; counted from free SiH2Cl2's Si bonded to 2 H and 2 Cl; its own record has a doubt; its sort is unchecked against measurements. Its energy was slow to settle, probably as electrons drifted into a level that the hole pulls down, so every functional's value may include some or all of that transfer.", "HSE06": -0.32, "PBEsol": -0.54}, {"member": "SiHCl3", "note": "2p3/2 of Si in SiHCl3, bonded to H and 3 Cl, and to N of the surface; counted from free SiHCl3's Si bonded to H and 3 Cl; its own record has a doubt; its sort is unchecked against measurements", "r²SCAN": -1.57, "HSE06": -1.54, "PBEsol": -1.6}]}, {"quantity": "Cl 2p3/2 binding energy from the clean face's vacuum level, in eV", "methods_and_checks": ["Plane-wave PAW DFT in VASP 6.6.1, as the difference of total energies with and without a core hole, corrected on a surface for the hole's periodic images. Each functional takes the same structure, which r²SCAN+rVV10 in our DFT code relaxed, mostly from a learned potential's proposal. Each element's binding energies are tied to one measured line, so the functionals' agreement on their size shows little, and it's their changes between members that test them. The runs have a frozen core, and on our test molecules r²SCAN's 2p shifts of Al, Si, P and S were on average 6 to 7% larger than all-electron PySCF's, by up to 0.6 eV, and some metals' were off by as large a share or more. A small shift whose initial- and final-state parts nearly cancel can be off by a larger one. A member with unlike atoms of an element gives the sort that its note names. Unless the quantity names an element, that atom can be of another element from one member to the next, as the one that binds comes first. Outside metals each face has its own zero, its vacuum level, so a change of binding energy between faces includes that of their potentials, and spectra wouldn't show it as it stands. Members can differ in their site and coverage, and their own records have the known errors."], "members": [{"member": "SiH2Cl2", "note": "2p3/2 of Cl in SiH2Cl2, bonded to Si, and to Al of the surface; its own record has a doubt; its sort is unchecked against measurements", "r²SCAN": 206.5, "HSE06": 206.47, "PBEsol": 206.37}, {"member": "SiHCl3", "note": "2p3/2 of Cl in SiHCl3, bonded to Si, and to Al of the surface; its own record has a doubt; its sort is unchecked against measurements", "r²SCAN": 204.25, "HSE06": 204.19, "PBEsol": 204.27}], "agreement": {"margin": 0.1, "all methods": {"on_each_member's_sign": {"agree": 2, "disagree": 0}, "on_each_pair's_order": {"agree": 1, "disagree": 0}}, "HSE06 against r²SCAN": {"on_each_member's_sign": {"agree": 2, "disagree": 0}, "on_each_pair's_order": {"agree": 1, "disagree": 0}, "mean_difference": -0.045, "mean_absolute_difference_as_percent_of_the_mean_size": 0.0, "mean_absolute_difference_in_changes_between_members_as_percent_of_their_mean_size": 1.3}, "PBEsol against r²SCAN": {"on_each_member's_sign": {"agree": 2, "disagree": 0}, "on_each_pair's_order": {"agree": 1, "disagree": 0}, "mean_difference": -0.055, "mean_absolute_difference_as_percent_of_the_mean_size": 0.0, "mean_absolute_difference_in_changes_between_members_as_percent_of_their_mean_size": 6.7}}}, {"quantity": "shift from the substrate's own line, of a surface atom that the species has changed, in eV", "methods_and_checks": ["Plane-wave PAW DFT in VASP 6.6.1, as the difference of total energies with and without a core hole, corrected on a surface for the hole's periodic images. Each functional takes the same structure, which r²SCAN+rVV10 in our DFT code relaxed, mostly from a learned potential's proposal. Each element's binding energies are tied to one measured line, so the functionals' agreement on their size shows little, and it's their changes between members that test them. The runs have a frozen core, and on our test molecules r²SCAN's 2p shifts of Al, Si, P and S were on average 6 to 7% larger than all-electron PySCF's, by up to 0.6 eV, and some metals' were off by as large a share or more. A small shift whose initial- and final-state parts nearly cancel can be off by a larger one. A member with unlike atoms of an element gives the sort that its note names. Unless the quantity names an element, that atom can be of another element from one member to the next, as the one that binds comes first. Outside metals each face has its own zero, its vacuum level, so a change of binding energy between faces includes that of their potentials, and spectra wouldn't show it as it stands. Members can differ in their site and coverage, and their own records have the known errors."], "members": [{"member": "SiH2Cl2", "note": "2p3/2 of surface Al bonded to 3 N, and to Cl of the species; its own record has a doubt; its sort is unchecked against measurements", "r²SCAN": 0.74, "HSE06": 0.8, "PBEsol": 0.69}, {"member": "SiHCl3", "note": "2p3/2 of surface Al bonded to 3 N, and to Cl of the species; its own record has a doubt; its sort is unchecked against measurements", "r²SCAN": 0.49, "HSE06": 0.52, "PBEsol": 0.46}], "agreement": {"margin": 0.1, "all methods": {"on_each_member's_sign": {"agree": 2, "disagree": 0}, "on_each_pair's_order": {"agree": 1, "disagree": 0}}, "HSE06 against r²SCAN": {"on_each_member's_sign": {"agree": 2, "disagree": 0}, "on_each_pair's_order": {"agree": 1, "disagree": 0}, "mean_difference": 0.045, "mean_absolute_difference_as_percent_of_the_mean_size": 7.3, "mean_absolute_difference_in_changes_between_members_as_percent_of_their_mean_size": 12.0}, "PBEsol against r²SCAN": {"on_each_member's_sign": {"agree": 2, "disagree": 0}, "on_each_pair's_order": {"agree": 1, "disagree": 0}, "mean_difference": -0.04, "mean_absolute_difference_as_percent_of_the_mean_size": 6.5, "mean_absolute_difference_in_changes_between_members_as_percent_of_their_mean_size": 8.0}}}]}